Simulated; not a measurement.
{"formula": "SrZn2Sn2", "space_group": "P2_1/m", "property": "phonon spectrum", "method": {"name": "harmonic phonons by finite displacements in r²SCAN", "program": "Our DFT code for the forces and phonopy 4.13 for the interpolation, with our own scripts for the force constants and sums", "known_error": "In our tests of r²SCAN, 11 of 136 crystals with a measured structure had an imaginary mode, and in 7 crystals whose lowest mode was at 20i to 73i cm⁻¹, VASP's lay within 9 cm⁻¹ of it."}, "notes": ["The force constants are from frozen waves at 10 distinct wavevectors, on a superlattice that is at least 13 Å across. The softest waves were calculated again with more k-points.", "The electrons are smeared by 0.15 eV, which weakens any anomaly that comes from the Fermi surface.", "The zone's boundary is listed only where a wave doubles the cell.", "In a metal an imaginary mode can depend on the functional: in our test on a compound without moments, one of about 70i cm⁻¹ in r²SCAN was a real 75 in PBEsol.", "The k-points can move a metal's low modes far: in our tests a denser mesh raised one by half in one metal, and made a large imaginary one real in another.", "The dispersion's lines are in the reciprocal axes of the conventional cell, and run from Γ up to the wave that doubles the primitive cell. A point with * is interpolated, which is least sure for the lowest branches, and can make a real mode imaginary.", "A negative frequency is an imaginary one.", "Wavevectors q are in the reciprocal axes of the conventional cell.", "The values leave out spin–orbit coupling."], "caution": "Some of these results are doubtful; see the notes after them.", "values": {"has_imaginary_modes": true, "most_imaginary_frequency_cm-1": -15, "most_imaginary_at": "q = (0, 0, 1/2)", "highest_frequency_cm-1": 204, "optical_frequencies_at_gamma_cm-1": [8, 43, 44, 50, 51, 58, 85, 87, 87, 89, 94, 96, 104, 106, 117, 120, 124, 129, 141, 148, 149, 150, 159, 162, 165, 200, 201], "frequencies_at_zone_boundary_cm-1": {"q = (0, 0, 1/2)": [-15, 30, 30, 30, 40, 49, 51, 54, 56, 61, 88, 91, 92, 93, 94, 100, 104, 116, 124, 128, 134, 140, 147, 148, 151, 158, 159, 165, 198, 203], "q = (1/2, 0, 1/2)": [41, 51, 52, 57, 60, 61, 71, 74, 78, 83, 87, 88, 91, 94, 100, 102, 115, 123, 131, 135, 139, 139, 141, 146, 150, 154, 154, 158, 202, 203], "q = (1/2, 0, 0)": [41, 57, 60, 60, 60, 61, 71, 72, 77, 80, 89, 90, 91, 94, 98, 100, 113, 115, 134, 137, 138, 139, 141, 146, 149, 154, 155, 158, 202, 203], "q = (0, 1/2, 1/2)": [50, 50, 57, 57, 63, 63, 73, 73, 79, 79, 87, 87, 95, 95, 101, 101, 122, 122, 136, 136, 138, 138, 143, 143, 154, 154, 160, 160, 203, 203], "q = (0, 1/2, 0)": [51, 51, 61, 61, 64, 64, 74, 74, 80, 80, 84, 84, 97, 97, 100, 100, 116, 116, 137, 137, 140, 140, 143, 143, 154, 154, 159, 159, 202, 202], "q = (1/2, 1/2, 0)": [55, 55, 60, 60, 71, 71, 83, 83, 84, 84, 88, 88, 93, 93, 108, 108, 118, 118, 127, 127, 135, 135, 143, 143, 153, 153, 163, 163, 203, 203], "q = (1/2, 1/2, 1/2)": [62, 62, 66, 66, 68, 68, 79, 79, 84, 84, 85, 85, 92, 92, 108, 108, 121, 121, 126, 126, 133, 133, 145, 145, 151, 151, 161, 161, 203, 203]}, "dispersion_cm-1": {"(ζ, 0, 0)": {"ζ = 0": [0, 0, 0, 8, 43, 44, 50, 51, 58, 85, 87, 87, 89, 93, 96, 104, 106, 117, 120, 124, 129, 141, 148, 149, 150, 159, 162, 165, 200, 201], "ζ = 1/4*": [30, 39, 41, 53, 54, 56, 61, 67, 71, 81, 87, 88, 90, 93, 95, 96, 110, 112, 121, 131, 136, 142, 144, 147, 151, 158, 158, 163, 201, 202], "ζ = 1/2": [41, 57, 60, 60, 60, 61, 71, 72, 77, 80, 89, 90, 91, 94, 98, 100, 113, 115, 134, 137, 138, 139, 141, 146, 149, 154, 155, 158, 202, 203]}, "(0, ζ, 0)": {"ζ = 0": [0, 0, 0, 8, 43, 44, 50, 51, 58, 85, 87, 87, 89, 93, 96, 104, 106, 117, 120, 124, 129, 141, 148, 149, 150, 159, 162, 165, 200, 201], "ζ = 1/4*": [34, 38, 42, 54, 56, 60, 66, 67, 69, 81, 86, 91, 92, 94, 96, 99, 109, 112, 122, 128, 140, 145, 148, 149, 150, 152, 161, 163, 201, 202], "ζ = 1/2": [51, 51, 61, 61, 64, 64, 74, 74, 80, 80, 84, 84, 97, 97, 100, 100, 116, 116, 137, 137, 140, 140, 143, 143, 154, 154, 159, 159, 202, 202]}, "(0, 0, ζ)": {"ζ = 0": [0, 0, 0, 8, 43, 44, 50, 51, 58, 85, 87, 87, 89, 93, 96, 104, 106, 117, 120, 124, 129, 141, 148, 149, 150, 159, 162, 165, 200, 201], "ζ = 1/4*": [-14, 16, 22, 28, 39, 45, 49, 49, 59, 77, 87, 89, 90, 93, 95, 101, 106, 117, 124, 128, 128, 141, 148, 149, 150, 159, 160, 165, 199, 202], "ζ = 1/2": [-15, 30, 30, 30, 40, 49, 51, 54, 56, 61, 88, 91, 92, 93, 94, 100, 104, 116, 124, 128, 134, 140, 147, 148, 151, 158, 159, 165, 198, 203]}}, "density_of_states": {"bin_width_cm-1": 20, "percent_of_modes": [0, 2, 11, 14, 23, 9, 11, 19, 4, 1, 6], "percent_imaginary": "<0.1"}, "mean_frequency_cm-1": null, "zero_point_energy_meV_per_atom": null, "vibrational_entropy_J_per_K_mol_atoms": null, "isochoric_heat_capacity_J_per_K_mol_atoms": null}, "structure": {"cell": {"a": 4.684, "b": 4.593, "c": 11.295, "beta": 90.91}, "sites": [["Sr", "2e", 0.2346, 0.25, 0.2456], ["Zn", "2e", 0.2486, 0.25, 0.6377], ["Zn", "2e", 0.7874, 0.25, 0.9987], ["Sn", "2e", 0.2871, 0.25, 0.8697], ["Sn", "2e", 0.7458, 0.25, 0.5017]], "relaxed_in": "r²SCAN", "starting_structure": "a calculated one from the Materials Project"}, "ground_state": {"method": "r²SCAN", "program": "our DFT code", "energy_above_hull_meV_per_atom": 0, "magnetic_order": "none"}, "notes_on_the_results": {"notes": ["There are imaginary modes at 1 of the 10 wavevectors that were calculated. The lowest calculated mode is 15i cm⁻¹ at q = (0, 0, 1/2). It has 64% of its kinetic energy on Sn, 25% on Zn and 11% on Sr, and moves the atoms mostly along b. Sn moves furthest. So the crystal, as calculated, would probably distort at 0 K, unless zero-point motion prevents it. Heat can make such a structure stable, which harmonic phonons can't show.", "The sums over the modes don't count as values, since they need every mode to be real. With every imaginary mode taken as a real one of the same size, the sums over the zone give a mean frequency of 109 cm⁻¹, a zero-point energy of 20.2 meV per atom, and at 298 K an entropy of 43.6 and a heat capacity of 24.3 J/(K·mol of atoms). The lowest gap in the spectrum runs from 165 to 198 cm⁻¹."]}, "run_times": {"this_property": ["Our DFT code, r²SCAN single point, 124 runs: from 20 s (10 atoms, 480 k-points) to 6.4 min (20 atoms, 512 k-points) on 16 vCPUs, summing to 3.5 h.", "phonopy, phonon spectrum and thermal properties from given force constants (10 atoms): 2 s on 4 vCPUs (Intel Xeon).", "phonopy, phonon density of states from given force constants (10 atoms): 2 s on 4 vCPUs (Intel Xeon).", "phonopy, phonon dispersion from given force constants (10 atoms): 1 s on 4 vCPUs (Intel Xeon).", "Together these used 56 vCPU-hours."]}}